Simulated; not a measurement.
{"formula": "YMnGe", "space_group": "Pnma", "property": "surface energy and work function", "of": {"face": "(1 0 1)", "termination": "YGe, with Y at 0.26 Å beneath it as cut"}, "method": {"name": "r²SCAN on a slab", "program": "dft", "known_error": "In our r²SCAN tests on four faces of Fe and Ni, work functions were 0.25 to 1.0 eV too low, and Fe's mean surface energy matched measurement; other magnets' are untested."}, "notes": ["The slab was started in the crystal's magnetic order, and no other was tried at the face.", "The surface stress is rough: in our test on one face of a metal, it went from 0.8 to 1.9 N/m with the mesh and the thickness.", "The moments are sizes, for each element's outermost atoms, however deep those lie. Each is within a sphere whose radius is about 0.4 of its atom's shortest bond, so a change in that bond at the face changes the value by that alone.", "The cut breaks 13.4 Y–Ge (3.00 to 3.01 Å), 13.4 Y–Mn (3.31 to 3.35 Å), 9.0 Y–Y (3.53 to 3.57 Å) and 4.5 Mn–Ge (2.80 Å) bonds per nm², for the two new faces together.", "The slab is bare and stoichiometric. A learned potential (PET-OMat) chose its cut and starting positions, from which r²SCAN relaxed it. A reconstruction may have been missed, and no other thickness was tried.", "The remaining notes are on the crystal's structure and ground state.", "A real form can lie above another if it is made at high pressure or temperature. DFT can also misrank two forms, as r²SCAN puts rutile above anatase, and hcp Co above bcc.", "A non-collinear magnetic order, of which none was calculated, may be lower.", "r²SCAN can give a metal moments that are too large, or that the real one lacks, and can choose the wrong order.", "r²SCAN's large moments on Mn made several metals' volumes over 5% too large in our tests."], "caution": "The crystal's structure or ground state is in some doubt; see the notes after the results.", "structure": {"cell": {"a": 7.102, "b": 4.136, "c": 8.177}, "sites": [["Y", "4c", 0.0235, 0.25, 0.1753], ["Mn", "4c", 0.1389, 0.25, 0.5582], ["Ge", "4c", 0.2742, 0.25, 0.8797]], "relaxed_in": "r²SCAN", "starting_structure": "a measured one from the Crystallography Open Database", "slab": {"atoms": 24, "thickness_A": 10.8, "surface_cell": {"a": 4.14, "b": 10.8, "gamma": 90.0}}}, "values": {"surface_energy_J_per_m2": 1.26, "work_function_eV": 3.03, "tensile_surface_stress_averaged_over_directions_N_per_m": 1.1, "outer_atoms_move_out_from_slab_middle_A": {"Y": -0.1, "Ge": -0.15}, "moment_within_spheres_of_topmost_atoms_μB": {"Mn": 3.92}, "their_moment_within_spheres_in_the_crystal_μB": {"Mn": 3.82}}, "ground_state": {"method": "r²SCAN", "program": "dft", "energy_above_hull_meV_per_atom": 12, "magnetic_order": "antiferromagnetic"}, "notes_on_the_results": {"notes": ["The remaining notes are on the crystal's structure and ground state.", "The crystal lies 12 meV per atom above another structure of this formula, one built by analogy with a form of YMnSi, in space group P4/nmm.", "In its magnetic order, a distortion strains the crystal by up to 0.3% and shifts atoms by up to 0.01 Å, which is averaged out in the structure that is given."]}, "run_times": {"this_property": ["The learned potential PET-OMat, first guess at the structure, which DFT may not use (24 atoms): 9 s on 4 vCPUs (AMD EPYC).", "The learned potential PET-OMat, screening and relaxations of candidate slabs, 3 runs (at most 96 atoms): from 75 s (1 face) to 3.0 min (12 faces) on 16 vCPUs (AMD EPYC), summing to 5.6 min.", "r²SCAN relaxation in a fixed cell, 3 runs (spin-polarised, cell with vacuum): from 82 s (24 atoms, 36 k-points, 5 steps) to 3.4 min (48 atoms, 27 k-points, 6 steps) on 16 vCPUs (AMD EPYC), summing to 6.9 min.", "r²SCAN single point, 6 runs (spin-polarised): from 90 s (24 atoms, 448 k-points) to 4.4 min (48 atoms, 56 k-points, cell with vacuum) on 16 vCPUs (AMD EPYC), summing to 14 min.", "Together these used 7.1 vCPU-hours.", "These runs were for 3 cuts of its faces together."]}}